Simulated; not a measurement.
{"material": "amorphous Dy₀.₉Zr₀.₁O₁.₅₅ on InSb", "family": "amorphous insulators on silicon, germanium and other cubic channels", "design": {"channel": "InSb", "host": "Dy", "guest": "Zr", "share": 0.1, "nitrogen": 0}, "what": "one periodic stack of amorphous Dy₀.₉Zr₀.₁O₁.₅₅ and InSb(001), with two interfaces", "formula": "Dy60In48Zr7O116Sb40", "method": "A stack is periodic, with two abrupt interfaces on InSb(001), and has no native oxide, interlayer, hydrogen or fixed charge. Both of the channel's faces end in In. The insulator has just enough extra anions to take the electrons of the faces' cut bonds. The insulator was melted and quenched between the faces by the learned potential PET-MAD, with every mass set to 25 u, under restraints that keep the channel whole, its back bonds free of anions, the anions apart and the film unpolarised. Then r²SCAN relaxed it for up to about eight steps at one k-point, with the channel's inner planes held, and lined up the two sides by the potentials at their atoms. The insulator's edges are medians over 6 cells of the glass alone, which PET-MAD quenched and r²SCAN relaxed. They are from PBE0 with 1/ε∞ of exact exchange, in one snapshot of PET-MAD's zero-point and 300 K vibrations. The channel's edges are HSE06's at r²SCAN's lattice, with the valence edge raised as spin–orbit coupling raises r²SCAN's. The code is our DFT code, but for the channel's lattice and spin–orbit shift and the glass's ε∞, which are VASP's.", "check_against_measurements": {"summary": "This method failed its check, against internal photoemission from one group on 12 channels and photoemission from seven groups on silicon. Between channels, a change in the insulator's conduction edge over the channel's valence edge was 0.68 eV off (root mean square), where 0.5 was allowed and predicting no change gives 0.70. A change of insulator was 0.69 eV off for electrons, against 0.64, and 0.87 for holes, against 0.92. Without silica, both were about twice as far off as predicting no change. Against internal photoemission, the conduction edges of insulators other than silica lay 0.5 eV too low on silicon, on average, and 0.5 eV too high on germanium. Barriers for holes were 0.7 eV too high on average, and Al₂O₃'s and HfO₂'s on silicon 0.9 to 2.3 eV too high. Nine of the alloy channels weren't compared, SiGe among them. The channel's gap, which the barrier for electrons subtracts, is unchecked, as are the density, the permittivity and the bonds.", "properties": {}}, "known_limit": "Where our DFT code holds a lanthanide's 4f shell in the core, it uses pslibrary's PAW files with an added f projector. That projector was set by agreement with VASP, so a repeat in VASP isn't wholly independent.", "caveats": ["The potential feels no long-range field, and it sets where the ions near the interface end up, and so the interface's dipole. Melting eight pairs again in r²SCAN moved their mean barriers by up to 0.7 eV, and the standard errors leave that out.", "A stack has a gap if r²SCAN gives it over 0.3 eV at its one k-point. The others are averaged in, and the mean is unsound if they are the majority.", "The learned potential treated Dy as Y. DFT has Dy with its 4f shell in the core, so the edges leave out any 4f levels.", "By our own rule, a cell is partly crystallised if its cations' strongest Bragg peak is over half a perfect crystal's. Glassy ones have 0.15 to 0.4 of it, and some lie between.", "The hybrid's gaps of these glasses can miss those of real films by about 2 eV either way. Silica's is 9.9 eV against a measured 8.9 (Afanas'ev and Stesmans, 2000)."], "caution": "Some of these results are doubtful; see the notes after them.", "this_stack": {"electron_barrier_ev": 2.884, "hole_barrier_ev": 2.439, "r2scan_gap_at_one_k_point_ev": 0.906}, "mean_of_all_stacks": {"electron_barrier_ev": 2.886, "hole_barrier_ev": 2.437, "percent_with_a_gap": 100.0}, "partly_crystallised": false, "strongest_bragg_peak_of_the_cations": 0.236, "mean_atom_of_the_channel_faces": {"bonds_to_insulator_anions": 2.312, "bonds_to_insulator_cations": 0.188, "bonds_along_the_face": 0.0, "share_with_under_four_bonds": 0.062}, "largest_force_left_ev_angstrom": 0.123, "quench_ps": 13.8, "structure_from_learned_potential": {"lattice_angstrom": [[13.113, 0.0, 0.0], [0.0, 13.113, 0.0], [0.0, 0.0, 34.15]], "sites_fractional": [["In", 0.038, 0.0438, 0.4972], ["In", 0.2422, 0.2164, 0.4649], ["In", 0.9506, 0.5047, 0.495], ["In", 0.2797, 0.7914, 0.4915], ["In", 0.5219, 0.0216, 0.4892], ["In", 0.7271, 0.2358, 0.4664], ["In", 0.5273, 0.546, 0.4888], ["In", 0.7383, 0.736, 0.4579], ["Sb", 0.1123, 0.3792, 0.4349], ["Sb", 0.3902, 0.1046, 0.4277], ["Sb", 0.1277, 0.8897, 0.4432], ["Sb", 0.3695, 0.632, 0.44], ["Sb", 0.6153, 0.3923, 0.4308], ["Sb", 0.8867, 0.1154, 0.4373], ["Sb", 0.6118, 0.8879, 0.4291], ["Sb", 0.888, 0.6115, 0.4262], ["In", 0.9972, 0.248, 0.3853], ["In", 0.2458, 0.9939, 0.384], ["In", 0.01, 0.7584, 0.386], ["In", 0.2479, 0.4984, 0.3869], ["In", 0.502, 0.2536, 0.3839], ["In", 0.7544, 0.0018, 0.3846], ["In", 0.4921, 0.746, 0.3851], ["In", 0.7482, 0.4956, 0.3816], ["Sb", 0.125, 0.125, 0.336], ["Sb", 0.375, 0.375, 0.336], ["Sb", 0.125, 0.625, 0.336], ["Sb", 0.375, 0.875, 0.336], ["Sb", 0.625, 0.125, 0.336], ["Sb", 0.875, 0.375, 0.336], ["Sb", 0.625, 0.625, 0.336], ["Sb", 0.875, 0.875, 0.336], ["In", 0.0, 0.0, 0.288], ["In", 0.25, 0.25, 0.288], ["In", 0.0, 0.5, 0.288], ["In", 0.25, 0.75, 0.288], ["In", 0.5, 0.0, 0.288], ["In", 0.75, 0.25, 0.288], ["In", 0.5, 0.5, 0.288], ["In", 0.75, 0.75, 0.288], ["Sb", 0.125, 0.375, 0.24], ["Sb", 0.375, 0.125, 0.24], ["Sb", 0.125, 0.875, 0.24], ["Sb", 0.375, 0.625, 0.24], ["Sb", 0.625, 0.375, 0.24], ["Sb", 0.875, 0.125, 0.24], ["Sb", 0.625, 0.875, 0.24], ["Sb", 0.875, 0.625, 0.24], ["In", 0.0, 0.25, 0.192], ["In", 0.25, 0.0, 0.192], ["In", 0.0, 0.75, 0.192], ["In", 0.25, 0.5, 0.192], ["In", 0.5, 0.25, 0.192], ["In", 0.75, 0.0, 0.192], ["In", 0.5, 0.75, 0.192], ["In", 0.75, 0.5, 0.192], ["Sb", 0.125, 0.125, 0.144], ["Sb", 0.375, 0.375, 0.144], ["Sb", 0.125, 0.625, 0.144], ["Sb", 0.375, 0.875, 0.144], ["Sb", 0.625, 0.125, 0.144], ["Sb", 0.875, 0.375, 0.144], ["Sb", 0.625, 0.625, 0.144], ["Sb", 0.875, 0.875, 0.144], ["In", 0.988, 0.0142, 0.0938], ["In", 0.2482, 0.2502, 0.0959], ["In", 0.9896, 0.5129, 0.0953], ["In", 0.2457, 0.7514, 0.0945], ["In", 0.5151, 0.9837, 0.096], ["In", 0.7633, 0.2403, 0.0928], ["In", 0.4996, 0.5042, 0.0967], ["In", 0.7468, 0.7512, 0.0944], ["Sb", 0.1219, 0.3838, 0.0495], ["Sb", 0.3883, 0.1211, 0.0556], ["Sb", 0.1089, 0.8799, 0.0475], ["Sb", 0.3874, 0.6366, 0.0472], ["Sb", 0.6311, 0.3799, 0.0506], ["Sb", 0.8792, 0.1321, 0.0333], ["Sb", 0.634, 0.8741, 0.039], ["Sb", 0.8531, 0.617, 0.0433], ["In", 0.0083, 0.2941, 0.9872], ["In", 0.2603, 0.9998, 0.0108], ["In", 0.9276, 0.7998, 0.0106], ["In", 0.2825, 0.4807, 0.0085], ["In", 0.5, 0.2567, 0.0075], ["In", 0.747, 0.9989, 0.9784], ["In", 0.52, 0.7301, 0.9882], ["In", 0.6916, 0.4998, 0.9875], ["Dy", 0.0878, 0.1849, 0.6697], ["O", 0.3065, 0.887, 0.9729], ["O", 0.9017, 0.2724, 0.7629], ["O", 0.0982, 0.7083, 0.6256], ["O", 0.292, 0.2257, 0.7863], ["Dy", 0.6653, 0.2809, 0.6387], ["O", 0.6407, 0.6594, 0.4987], ["O", 0.6062, 0.16, 0.495], ["O", 0.0059, 0.1764, 0.6102], ["Dy", 0.3295, 0.2149, 0.8482], ["Dy", 0.6534, 0.5847, 0.9041], ["Dy", 0.6808, 0.1332, 0.5556], ["O", 0.6175, 0.2432, 0.8784], ["Dy", 0.6566, 0.0152, 0.8091], ["O", 0.6882, 0.7739, 0.5811], ["O", 0.5469, 0.208, 0.6723], ["Dy", 0.648, 0.7704, 0.8104], ["O", 0.7728, 0.2609, 0.5252], ["O", 0.9241, 0.6539, 0.8944], ["O", 0.5701, 0.2317, 0.9546], ["O", 0.6166, 0.948, 0.5386], ["O", 0.4676, 0.805, 0.5897], ["O", 0.8162, 0.0381, 0.555], ["Dy", 0.5513, 0.7731, 0.5343], ["O", 0.5088, 0.5289, 0.8774], ["Dy", 0.8433, 0.7973, 0.9047], ["O", 0.9049, 0.352, 0.9449], ["Dy", 0.9891, 0.3504, 0.6027], ["Dy", 0.0321, 0.917, 0.6975], ["Dy", 0.1553, 0.1269, 0.5787], ["O", 0.4324, 0.6167, 0.8049], ["Dy", 0.912, 0.8771, 0.8111], ["O", 0.3073, 0.8081, 0.8279], ["O", 0.5213, 0.2337, 0.7597], ["O", 0.0184, 0.4274, 0.5428], ["Dy", 0.3091, 0.5834, 0.7643], ["O", 0.8527, 0.8747, 0.9659], ["O", 0.8941, 0.7326, 0.6953], ["O", 0.6726, 0.5345, 0.5762], ["Dy", 0.2365, 0.7236, 0.681], ["Dy", 0.7768, 0.9518, 0.719], ["O", 0.6558, 0.9716, 0.8703], ["Dy", 0.5802, 0.0385, 0.6607], ["O", 0.3194, 0.3063, 0.5066], ["O", 0.849, 0.2461, 0.8746], ["O", 0.8274, 0.474, 0.8688], ["Dy", 0.1314, 0.3119, 0.7949], ["O", 0.9971, 0.3584, 0.8285], ["Dy", 0.3708, 0.3142, 0.742], ["O", 0.1376, 0.2973, 0.9461], ["Dy", 0.148, 0.755, 0.8484], ["O", 0.2044, 0.9508, 0.7121], ["O", 0.4509, 0.9416, 0.6964], ["Dy", 0.4422, 0.5238, 0.681], ["O", 0.3252, 0.368, 0.6735], ["O", 0.8671, 0.6297, 0.6118], ["Dy", 0.5087, 0.4788, 0.585], ["Dy", 0.9273, 0.021, 0.6075], ["O", 0.0537, 0.4679, 0.9044], ["O", 0.9872, 0.7187, 0.8156], ["O", 0.1625, 0.2652, 0.7221], ["O", 0.4369, 0.0531, 0.6265], ["O", 0.0091, 0.3333, 0.6689], ["Dy", 0.0311, 0.6534, 0.7591], ["O", 0.7962, 0.5658, 0.9496], ["O", 0.3534, 0.1479, 0.7093], ["O", 0.0257, 0.1255, 0.8894], ["Dy", 0.2905, 0.9877, 0.9181], ["O", 0.6683, 0.8861, 0.6641], ["Dy", 0.7454, 0.2782, 0.9245], ["O", 0.84, 0.5217, 0.6855], ["Dy", 0.1657, 0.4267, 0.7028], ["Dy", 0.2766, 0.7426, 0.9434], ["O", 0.1845, 0.2897, 0.8563], ["O", 0.4725, 0.6916, 0.6781], ["O", 0.1071, 0.7656, 0.7187], ["O", 0.7485, 0.8976, 0.7815], ["O", 0.2414, 0.5744, 0.9616], ["O", 0.2253, 0.5127, 0.5578], ["O", 0.5837, 0.6003, 0.9664], ["Dy", 0.7985, 0.6427, 0.5495], ["O", 0.554, 0.4185, 0.5248], ["O", 0.9629, 0.6336, 0.5317], ["O", 0.3317, 0.7476, 0.7362], ["O", 0.8015, 0.4908, 0.5163], ["O", 0.606, 0.9684, 0.949], ["O", 0.4614, 0.3423, 0.8375], ["Dy", 0.8158, 0.7913, 0.6408], ["Dy", 0.5754, 0.7661, 0.6378], ["O", 0.8807, 0.9395, 0.6649], ["O", 0.52, 0.8054, 0.8525], ["O", 0.7092, 0.1727, 0.7993], ["Dy", 0.5007, 0.3654, 0.9035], ["O", 0.5267, 0.913, 0.7826], ["Zr", 0.5707, 0.8648, 0.9057], ["O", 0.332, 0.3785, 0.9131], ["O", 0.6698, 0.609, 0.8335], ["O", 0.3977, 0.335, 0.591], ["O", 0.1409, 0.1667, 0.5114], ["O", 0.1026, 0.8948, 0.8122], ["Dy", 0.4099, 0.9671, 0.5709], ["Zr", 0.9084, 0.5099, 0.9155], ["O", 0.2694, 0.5666, 0.6963], ["Dy", 0.3891, 0.2193, 0.6477], ["O", 0.464, 0.6241, 0.545], ["O", 0.6662, 0.3758, 0.8041], ["Dy", 0.6875, 0.2092, 0.734], ["Dy", 0.4067, 0.6835, 0.8602], ["O", 0.4475, 0.755, 0.9299], ["Dy", 0.3019, 0.9838, 0.661], ["O", 0.2132, 0.7467, 0.5482], ["Dy", 0.4632, 0.2676, 0.5339], ["O", 0.5016, 0.1035, 0.824], ["Zr", 0.7226, 0.3912, 0.5492], ["O", 0.084, 0.4913, 0.6242], ["O", 0.8208, 0.1077, 0.7258], ["Dy", 0.2264, 0.8481, 0.7679], ["Zr", 0.7676, 0.8931, 0.5507], ["O", 0.9331, 0.9431, 0.7492], ["O", 0.0802, 0.9734, 0.6369], ["O", 0.0899, 0.1419, 0.7919], ["O", 0.2652, 0.0555, 0.8585], ["Dy", 0.7371, 0.5235, 0.6358], ["O", 0.6512, 0.4218, 0.9302], ["O", 0.2533, 0.6426, 0.8837], ["O", 0.0462, 0.9994, 0.5562], ["Dy", 0.5486, 0.5006, 0.8129], ["Dy", 0.3448, 0.6878, 0.5832], ["O", 0.356, 0.3326, 0.9914], ["O", 0.9277, 0.9172, 0.8757], ["O", 0.0353, 0.5219, 0.7161], ["O", 0.6308, 0.7156, 0.7501], ["Zr", 0.2858, 0.2543, 0.9476], ["Dy", 0.9838, 0.6067, 0.6611], ["O", 0.3218, 0.9936, 0.7768], ["O", 0.7541, 0.317, 0.6917], ["Dy", 0.8516, 0.6192, 0.8318], ["O", 0.69, 0.1191, 0.6205], ["O", 0.6269, 0.0517, 0.7255], ["O", 0.2333, 0.1444, 0.6398], ["O", 0.2522, 0.105, 0.9631], ["O", 0.4437, 0.4702, 0.7427], ["O", 0.6113, 0.2886, 0.5761], ["O", 0.8021, 0.795, 0.51], ["Dy", 0.2606, 0.4275, 0.6125], ["Dy", 0.8712, 0.0756, 0.8818], ["Dy", 0.2141, 0.4927, 0.9078], ["O", 0.8045, 0.3776, 0.6014], ["Dy", 0.4884, 0.8, 0.7303], ["O", 0.4458, 0.9703, 0.8963], ["Zr", 0.578, 0.2495, 0.818], ["O", 0.7677, 0.1113, 0.934], ["Dy", 0.0312, 0.2947, 0.8872], ["Dy", 0.5552, 0.1041, 0.9105], ["O", 0.8803, 0.8622, 0.5888], ["Dy", 0.141, 0.8656, 0.593], ["O", 0.696, 0.6701, 0.6615], ["Dy", 0.2117, 0.1063, 0.7468], ["O", 0.2266, 0.4327, 0.7632], ["O", 0.2529, 0.9879, 0.5806], ["Dy", 0.1741, 0.3734, 0.5277], ["O", 0.395, 0.1883, 0.9098], ["Zr", 0.9417, 0.1112, 0.7621], ["Dy", 0.1021, 0.0416, 0.8433], ["O", 0.2792, 0.8255, 0.6325], ["O", 0.4135, 0.8674, 0.5129], ["O", 0.678, 0.7565, 0.9125], ["O", 0.8661, 0.5862, 0.7695], ["Dy", 0.4624, 0.0631, 0.7479], ["O", 0.0469, 0.0864, 0.7167], ["O", 0.1608, 0.3058, 0.5847], ["O", 0.7961, 0.7735, 0.8415], ["O", 0.4544, 0.1004, 0.5388], ["Dy", 0.8984, 0.3827, 0.7121], ["Dy", 0.4071, 0.9431, 0.831], ["O", 0.5762, 0.4529, 0.6444], ["Dy", 0.769, 0.6459, 0.7226], ["O", 0.2007, 0.8466, 0.9029], ["Dy", 0.0861, 0.6027, 0.5717], ["Dy", 0.8337, 0.3296, 0.8211], ["O", 0.3781, 0.5521, 0.6185], ["O", 0.9067, 0.0559, 0.8168], ["O", 0.1785, 0.6689, 0.79]]}, "structure_after_r2scan": {"lattice_angstrom": [[13.113, 0.0, 0.0], [0.0, 13.113, 0.0], [0.0, 0.0, 34.15]], "sites_fractional": [["In", 0.0435, 0.0398, 0.4983], ["In", 0.2464, 0.2166, 0.4675], ["In", 0.9546, 0.5062, 0.4971], ["In", 0.2855, 0.7892, 0.4928], ["In", 0.5217, 0.0192, 0.4908], ["In", 0.7275, 0.2332, 0.4687], ["In", 0.5309, 0.5446, 0.4912], ["In", 0.7399, 0.7339, 0.46], ["Sb", 0.1172, 0.376, 0.436], ["Sb", 0.3915, 0.1059, 0.4285], ["Sb", 0.1334, 0.8879, 0.4438], ["Sb", 0.3746, 0.6308, 0.4414], ["Sb", 0.6186, 0.3907, 0.4319], ["Sb", 0.8878, 0.115, 0.4382], ["Sb", 0.6163, 0.8873, 0.4307], ["Sb", 0.8883, 0.6112, 0.4274], ["In", 0.9979, 0.2485, 0.386], ["In", 0.2475, 0.9955, 0.3845], ["In", 0.0098, 0.7582, 0.387], ["In", 0.2499, 0.4996, 0.388], ["In", 0.503, 0.2551, 0.3844], ["In", 0.7556, 0.0023, 0.385], ["In", 0.4943, 0.7481, 0.3861], ["In", 0.7491, 0.4963, 0.3819], ["Sb", 0.125, 0.125, 0.336], ["Sb", 0.375, 0.375, 0.336], ["Sb", 0.125, 0.625, 0.336], ["Sb", 0.375, 0.875, 0.336], ["Sb", 0.625, 0.125, 0.336], ["Sb", 0.875, 0.375, 0.336], ["Sb", 0.625, 0.625, 0.336], ["Sb", 0.875, 0.875, 0.336], ["In", 0.0, 0.0, 0.288], ["In", 0.25, 0.25, 0.288], ["In", 0.0, 0.5, 0.288], ["In", 0.25, 0.75, 0.288], ["In", 0.5, 0.0, 0.288], ["In", 0.75, 0.25, 0.288], ["In", 0.5, 0.5, 0.288], ["In", 0.75, 0.75, 0.288], ["Sb", 0.125, 0.375, 0.24], ["Sb", 0.375, 0.125, 0.24], ["Sb", 0.125, 0.875, 0.24], ["Sb", 0.375, 0.625, 0.24], ["Sb", 0.625, 0.375, 0.24], ["Sb", 0.875, 0.125, 0.24], ["Sb", 0.625, 0.875, 0.24], ["Sb", 0.875, 0.625, 0.24], ["In", 0.0, 0.25, 0.192], ["In", 0.25, 0.0, 0.192], ["In", 0.0, 0.75, 0.192], ["In", 0.25, 0.5, 0.192], ["In", 0.5, 0.25, 0.192], ["In", 0.75, 0.0, 0.192], ["In", 0.5, 0.75, 0.192], ["In", 0.75, 0.5, 0.192], ["Sb", 0.125, 0.125, 0.144], ["Sb", 0.375, 0.375, 0.144], ["Sb", 0.125, 0.625, 0.144], ["Sb", 0.375, 0.875, 0.144], ["Sb", 0.625, 0.125, 0.144], ["Sb", 0.875, 0.375, 0.144], ["Sb", 0.625, 0.625, 0.144], ["Sb", 0.875, 0.875, 0.144], ["In", 0.9868, 0.0144, 0.0935], ["In", 0.2451, 0.2526, 0.096], ["In", 0.9898, 0.5129, 0.0948], ["In", 0.2423, 0.7541, 0.0942], ["In", 0.513, 0.9854, 0.0958], ["In", 0.761, 0.242, 0.0926], ["In", 0.4982, 0.5053, 0.0968], ["In", 0.745, 0.753, 0.0937], ["Sb", 0.1165, 0.381, 0.0485], ["Sb", 0.3837, 0.1215, 0.0559], ["Sb", 0.1065, 0.8805, 0.0465], ["Sb", 0.382, 0.6347, 0.0474], ["Sb", 0.6254, 0.3782, 0.0502], ["Sb", 0.8739, 0.1301, 0.0334], ["Sb", 0.6273, 0.8728, 0.0386], ["Sb", 0.8512, 0.6157, 0.043], ["In", 0.0005, 0.2898, 0.9865], ["In", 0.2587, 0.0008, 0.01], ["In", 0.9254, 0.7984, 0.01], ["In", 0.2767, 0.4785, 0.0085], ["In", 0.494, 0.2534, 0.0066], ["In", 0.74, 0.9975, 0.9781], ["In", 0.5134, 0.7274, 0.9885], ["In", 0.6826, 0.495, 0.9858], ["Dy", 0.0876, 0.1844, 0.6701], ["O", 0.302, 0.8852, 0.9729], ["O", 0.8946, 0.2665, 0.7628], ["O", 0.1004, 0.7061, 0.627], ["O", 0.2898, 0.2222, 0.7857], ["Dy", 0.6676, 0.2759, 0.6399], ["O", 0.6439, 0.6575, 0.5007], ["O", 0.6071, 0.1573, 0.4973], ["O", 0.0099, 0.1748, 0.6103], ["Dy", 0.3285, 0.2052, 0.8469], ["Dy", 0.6447, 0.5837, 0.9036], ["Dy", 0.6854, 0.1297, 0.557], ["O", 0.6117, 0.2413, 0.8783], ["Dy", 0.6504, 0.0139, 0.8092], ["O", 0.6915, 0.7735, 0.5833], ["O", 0.5498, 0.2039, 0.6741], ["Dy", 0.6435, 0.7692, 0.8114], ["O", 0.7756, 0.2584, 0.5269], ["O", 0.9158, 0.65, 0.8948], ["O", 0.5696, 0.2259, 0.9554], ["O", 0.6204, 0.9489, 0.5407], ["O", 0.4708, 0.8033, 0.5914], ["O", 0.8215, 0.0356, 0.5562], ["Dy", 0.5561, 0.7727, 0.5368], ["O", 0.5004, 0.5289, 0.8762], ["Dy", 0.8362, 0.7929, 0.9052], ["O", 0.8956, 0.3498, 0.9455], ["Dy", 0.9927, 0.3489, 0.6035], ["Dy", 0.0303, 0.915, 0.698], ["Dy", 0.1583, 0.1254, 0.5797], ["O", 0.4312, 0.6216, 0.8036], ["Dy", 0.9081, 0.8752, 0.8125], ["O", 0.3015, 0.8065, 0.8281], ["O", 0.5197, 0.2313, 0.7601], ["O", 0.026, 0.4329, 0.5452], ["Dy", 0.307, 0.584, 0.7639], ["O", 0.846, 0.8716, 0.9664], ["O", 0.8942, 0.7305, 0.6965], ["O", 0.6761, 0.5321, 0.5779], ["Dy", 0.2342, 0.722, 0.6816], ["Dy", 0.7743, 0.9472, 0.7204], ["O", 0.6448, 0.9705, 0.8703], ["Dy", 0.5805, 0.0352, 0.6626], ["O", 0.3241, 0.3071, 0.5085], ["O", 0.8461, 0.243, 0.8751], ["O", 0.8254, 0.4679, 0.8674], ["Dy", 0.132, 0.3075, 0.7949], ["O", 0.9952, 0.3512, 0.8278], ["Dy", 0.3711, 0.3137, 0.7428], ["O", 0.1291, 0.2931, 0.9462], ["Dy", 0.1431, 0.7542, 0.8485], ["O", 0.2034, 0.9487, 0.7117], ["O", 0.4495, 0.9398, 0.6973], ["Dy", 0.4449, 0.5217, 0.6827], ["O", 0.3289, 0.3667, 0.6755], ["O", 0.8703, 0.6257, 0.6135], ["Dy", 0.5121, 0.4774, 0.5869], ["Dy", 0.9309, 0.0177, 0.6086], ["O", 0.0468, 0.4638, 0.9047], ["O", 0.9837, 0.7173, 0.8168], ["O", 0.1599, 0.2638, 0.7224], ["O", 0.4386, 0.0519, 0.628], ["O", 0.0072, 0.3315, 0.6694], ["Dy", 0.0281, 0.6538, 0.7599], ["O", 0.7866, 0.5617, 0.9483], ["O", 0.3534, 0.1486, 0.7098], ["O", 0.0226, 0.1216, 0.8904], ["Dy", 0.2816, 0.983, 0.9178], ["O", 0.6692, 0.8823, 0.6663], ["Dy", 0.7377, 0.2751, 0.924], ["O", 0.8426, 0.5204, 0.6872], ["Dy", 0.166, 0.4251, 0.7038], ["Dy", 0.2729, 0.7403, 0.9435], ["O", 0.1817, 0.2787, 0.8564], ["O", 0.4748, 0.6884, 0.6806], ["O", 0.1056, 0.7641, 0.7193], ["O", 0.7462, 0.8978, 0.7834], ["O", 0.232, 0.5755, 0.9628], ["O", 0.2308, 0.5155, 0.5608], ["O", 0.5758, 0.5986, 0.966], ["Dy", 0.8022, 0.641, 0.5518], ["O", 0.5582, 0.4164, 0.5267], ["O", 0.9658, 0.6347, 0.5337], ["O", 0.3277, 0.7463, 0.7366], ["O", 0.8067, 0.4887, 0.5187], ["O", 0.599, 0.9667, 0.9492], ["O", 0.4569, 0.3417, 0.8366], ["Dy", 0.8163, 0.7896, 0.6417], ["Dy", 0.5767, 0.7628, 0.6403], ["O", 0.8804, 0.9373, 0.6655], ["O", 0.5129, 0.8037, 0.8529], ["O", 0.7058, 0.1711, 0.8004], ["Dy", 0.4913, 0.3632, 0.9022], ["O", 0.5227, 0.9118, 0.7836], ["Zr", 0.5626, 0.8632, 0.9063], ["O", 0.3241, 0.3842, 0.9147], ["O", 0.6649, 0.6071, 0.8337], ["O", 0.4009, 0.334, 0.5929], ["O", 0.1466, 0.161, 0.5127], ["O", 0.0986, 0.8938, 0.8128], ["Dy", 0.4128, 0.9654, 0.5726], ["Zr", 0.9008, 0.5048, 0.9151], ["O", 0.2707, 0.5646, 0.6967], ["Dy", 0.3906, 0.2159, 0.6496], ["O", 0.4688, 0.6235, 0.5475], ["O", 0.6624, 0.3743, 0.8039], ["Dy", 0.6868, 0.207, 0.7349], ["Dy", 0.4012, 0.6817, 0.8596], ["O", 0.4426, 0.7543, 0.9305], ["Dy", 0.2999, 0.9805, 0.6598], ["O", 0.2192, 0.7475, 0.549], ["Dy", 0.4666, 0.2655, 0.5365], ["O", 0.4938, 0.1034, 0.8239], ["Zr", 0.7249, 0.3895, 0.5509], ["O", 0.0879, 0.4886, 0.6266], ["O", 0.817, 0.1026, 0.7264], ["Dy", 0.2222, 0.8475, 0.7681], ["Zr", 0.7709, 0.8912, 0.5522], ["O", 0.9311, 0.9408, 0.75], ["O", 0.0814, 0.9692, 0.6373], ["O", 0.0889, 0.1401, 0.7904], ["O", 0.2613, 0.0507, 0.8579], ["Dy", 0.7399, 0.5175, 0.6375], ["O", 0.6408, 0.4194, 0.9294], ["O", 0.2487, 0.6428, 0.8846], ["O", 0.0522, 0.9957, 0.5572], ["Dy", 0.5431, 0.4996, 0.8121], ["Dy", 0.3471, 0.6864, 0.5851], ["O", 0.3483, 0.3291, 0.9914], ["O", 0.9195, 0.9137, 0.8764], ["O", 0.0365, 0.5205, 0.7177], ["O", 0.6317, 0.7185, 0.7504], ["Zr", 0.2792, 0.2555, 0.9463], ["Dy", 0.9851, 0.6046, 0.6627], ["O", 0.3182, 0.9916, 0.7768], ["O", 0.755, 0.3161, 0.6927], ["Dy", 0.8466, 0.6161, 0.8321], ["O", 0.6912, 0.1151, 0.6221], ["O", 0.6248, 0.0482, 0.7274], ["O", 0.2341, 0.1429, 0.6412], ["O", 0.2518, 0.1043, 0.9618], ["O", 0.4456, 0.4702, 0.7449], ["O", 0.6142, 0.2858, 0.5778], ["O", 0.8033, 0.7918, 0.5118], ["Dy", 0.2651, 0.4266, 0.6151], ["Dy", 0.869, 0.0734, 0.8826], ["Dy", 0.2058, 0.496, 0.909], ["O", 0.8084, 0.3749, 0.6025], ["Dy", 0.485, 0.7994, 0.7318], ["O", 0.4373, 0.9694, 0.8969], ["Zr", 0.5744, 0.2493, 0.818], ["O", 0.7617, 0.1082, 0.9335], ["Dy", 0.0276, 0.2914, 0.8868], ["Dy", 0.5493, 0.1021, 0.9102], ["O", 0.8845, 0.8588, 0.5898], ["Dy", 0.142, 0.8626, 0.5931], ["O", 0.6981, 0.6662, 0.6618], ["Dy", 0.2108, 0.1042, 0.7457], ["O", 0.2289, 0.4296, 0.7634], ["O", 0.2565, 0.986, 0.5846], ["Dy", 0.1818, 0.3785, 0.5299], ["O", 0.395, 0.1967, 0.9088], ["Zr", 0.9397, 0.1074, 0.7621], ["Dy", 0.0973, 0.0431, 0.8422], ["O", 0.2807, 0.8208, 0.6327], ["O", 0.4192, 0.8667, 0.5141], ["O", 0.67, 0.7549, 0.9126], ["O", 0.8644, 0.5852, 0.77], ["Dy", 0.46, 0.0621, 0.7487], ["O", 0.0438, 0.0838, 0.7159], ["O", 0.165, 0.3061, 0.5856], ["O", 0.7917, 0.77, 0.842], ["O", 0.4506, 0.0984, 0.5394], ["Dy", 0.899, 0.3802, 0.7134], ["Dy", 0.4021, 0.9408, 0.8315], ["O", 0.5784, 0.451, 0.6462], ["Dy", 0.7685, 0.6443, 0.7232], ["O", 0.1943, 0.8426, 0.9036], ["Dy", 0.0872, 0.5995, 0.574], ["Dy", 0.8299, 0.3249, 0.8214], ["O", 0.3824, 0.5503, 0.6204], ["O", 0.9108, 0.055, 0.8177], ["O", 0.1756, 0.6666, 0.7903]]}, "definitions": "The barrier for holes is the channel's valence edge less the insulator's, and that for electrons is the insulator's conduction edge less the channel's. By our own rule, the glass's valence edge passes over one filled level for every 20 anions, which in oxides usually puts it 0.2 to 0.7 eV under the highest, and with nitrogen can put it further. Its conduction edge passes over up to as many empty levels that are spread over fewer than ten atoms.", "notes_on_the_results": {"caveats": ["The channel has next to no gap in this calculation, and any that the real one has would lower the barrier for electrons."]}, "run_times": ["r²SCAN and HSE06 on the channel's crystal in our DFT code (8 atoms): 59 s on 16 vCPUs (AMD EPYC).", "melt, quench and vibrations of the glass with PET-MAD, 6 runs (97 atoms): 783 to 2,592 s each on 4 vCPUs (AMD EPYC, Intel Xeon).", "r²SCAN relaxation of the glass in our DFT code, 6 runs (97 atoms): 137 to 662 s each on 16 vCPUs (AMD EPYC, Intel Xeon).", "levels of the glass in our DFT code, once with HSE06 and twice with dielectric-dependent PBE0, 6 runs (97 atoms): 318 to 1,573 s each on 16 vCPUs (Intel Xeon).", "melt and quench of the insulator on the channel with PET-MAD, 10 runs (271 atoms): 553 to 1,499 s each on 16 vCPUs (AMD EPYC, Intel Xeon).", "r²SCAN relaxation of the stack in our DFT code, 10 runs (271 atoms): 380 to 994 s each on 16 vCPUs (Intel Xeon)."]}